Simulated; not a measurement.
{"formula": "Sc4HfN4", "space_group": "I4/m", "property": "orbital make-up of the electronic states", "method": {"name": "r²SCAN, with Löwdin's projections of the states", "program": "our DFT code", "known_error": "In our tests on 61 crystals, our DFT code and VASP agreed within 0.05 eV on a centre and 1 point on a share nine times in ten, but another choice of orbitals often changes a share by 10 to 60% of itself, and typically moves a centre by 0.1 eV, or by 0.3 for an early metal's d and 0.7 for a metal's p."}, "notes": ["Our DFT code projects the states on free atoms' orbitals, made orthogonal by Löwdin's method, and our own script averages over energy, so counts and shares are approximate.", "A shell's centre is the mean energy of the middle 80% of its filled states, over all its element's atoms, and its marks are the means around their 10% and 90% points. Its count includes its share of the bonds, so a formally empty shell has one too.", "What a shell has below the lowest energy that is counted, as in the 2s bands of N, O and F, is left out, so its count can be short.", "Energies are from the Fermi level, and states are counted down to −12 eV. A shell may have gaps between its marks, so its centre is a mean and needn't be a level. Weight in a distant band can pull a mark far out, and the centre too.", "Densities of states are of both spins, and are converged to about 5%, except beside narrow peaks and in dips. Those at the Fermi level are averaged over about 0.1 eV, so beside a steep edge they take in its tail.", "The rest of the states lies in shells that aren't named, such as most elements' outer s, or in no orbital, as between the atoms. Most metals' empty p shells aren't projected on, so their neighbours' counts and shares take in part of that weight.", "The d shell of Sc is wide enough to take in part of the neighbours' states, so its weight in the filled states and at the Fermi level can be too high.", "These states are calculated without spin–orbit coupling, which would split Hf 5d."], "values": {"filled_shells": {"Sc 3d": {"electrons_per_atom": 1.6, "centre_eV": -3.34, "lower_mark_eV": -5.6, "upper_mark_eV": -0.4}, "Hf 5d": {"electrons_per_atom": 2.5, "centre_eV": -3.22, "lower_mark_eV": -5.6, "upper_mark_eV": -0.4}, "N 2p": {"electrons_per_atom": 4.2, "centre_eV": -4.33, "lower_mark_eV": -5.7, "upper_mark_eV": -3.3}}, "states_at_the_fermi_level_per_eV_per_atom": 0.26, "mean_states_per_eV_per_atom_in_ranges_from_the_fermi_level": {"−1.5 to 0 eV": 0.2, "−0.3 to 0 eV": 0.29, "0 to 0.3 eV": 0.36, "0 to 1.5 eV": 0.4}, "shares_at_the_fermi_level_percent": {"Sc 3d": 65, "Hf 5d": 24, "N 2p": 8, "the rest": 3}, "states_at_the_fermi_level_per_eV_per_atom_of_its_element": {"Sc 3d": 0.38, "Hf 5d": 0.56, "N 2p": 0.046}}, "structure": {"cell": {"a": 7.157, "c": 4.5}, "sites": [["Sc", "8h", 0.1875, 0.3914, 0], ["Hf", "2a", 0, 0, 0], ["N", "8h", 0.0972, 0.7061, 0]], "relaxed_in": "r²SCAN", "starting_structure": "a calculated one from the Alexandria database"}, "ground_state": {"method": "r²SCAN", "program": "our DFT code", "energy_above_hull_meV_per_atom": 58, "magnetic_order": "none"}, "notes_on_the_results": {"notes": ["Within 1.5 eV of the Fermi level the density of states, per eV and atom and averaged over about 0.1 eV, is highest (0.54) at +0.80 eV. Within 1.5 eV of the Fermi level it is lowest (0.10) at −1.45 eV."]}, "run_times": {"this_property": ["Our DFT code, r²SCAN single point with density of states (9 atoms, 9×9×9 k-mesh, 17×17×17 k-mesh for the density of states): 29 s on 16 vCPUs (AMD EPYC)."]}}